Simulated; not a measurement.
{"fragment": "N", "formula": "N", "covered_by": "Cl*, 6 in the cell, or 3.9 a nm²", "face": "NbSi₂(10-12)", "about": "Part of a network of reactions for the thermal atomic layer deposition of NbSi2 on itself. The slab was cut from the crystal at rev-vdW-DF2's lattice (a = 4.810, c = 6.607 Å), and is 7.6 Å thick, with its lowest 52% of atoms held and Si outermost. In rev-vdW-DF2 it had the lowest surface energy, by only 1 to 3%, of 24 endings of 6 low-index faces that aren't polar, each in its smallest cell, at chemical potentials midway between those of the film's equilibria with its two neighbouring solids. In rev-vdW-DF2's tests of this slab with Cl, CO and an adatom, a finer k-mesh than the energies' moved an energy of adsorption by up to 0.006 eV (0.5%), a wider cell (where the site was the same) by 0.01 eV (1.0%), and more held layers by 0.03 eV (2.5%), where the percentages are of those energies' mean size.", "method": "Plane-wave PAW DFT in our DFT code. rev-vdW-DF2 made the structures and vibrations, from starts that learned potentials proposed, and r²SCAN+rVV10, optB88-vdW and RPBE are single points on those structures. optB88-vdW is close kin to rev-vdW-DF2, so their agreement shows little. RPBE has no dispersion, so it binds large fragments too weakly, to the slab and to each other. A star marks what is adsorbed. Energies are electronic, with no zero-point energy unless they say so. PET-MAD ran with D3 dispersion. The slab is Nb27Si60, with its lowest 45 atoms held, in a cell of 1.53 nm² by 22.5 Å, with a dipole correction. Its k-mesh is 2×2 shifted for structures and 3×3 shifted for energies, which are extrapolated from a Gaussian smearing of 0.2 eV. Each energy had a search for lower electronic states. rev-vdW-DF2's also tested for a magnet, and the other methods have spin only where it found one. In a bond or a structure the slab's atoms are marked (s) and the layer's (l), and z is from the slab's highest atom under the layer alone. Atoms count as bonded within 1.22 times the sum of their covalent radii plus 0.1 Å, and hollows of different stacking aren't told apart. Wavenumbers are with the slab held still, so by the reduced mass the stretch of a bond to one of its atoms is too low, by up to about half where that atom is much the lighter. The layer is held still too, so the stretch of a heavy atom's bond to one of its light atoms can be several times too low. The layer's copies are spectators, and whatever the equation names is added to them. Every structure has that same count, which stay whole on the slab but are arranged anew, and its energy is taken against the layer alone, as its own search arranged it, which needn't be the lowest way. What is added can squeeze the spectators into the rest of a small cell, which can cost more than on a wide face at this coverage. Only a metal atom that is added, bare or in a complex, may bond to spectators, and not if one of its ligands is their like. Any other bond to one counts as another species, and so as another step. Whether such a layer would form, or last at a process's temperature, isn't tested here.", "the_layer_alone_in_rev-vdW-DF2": {"copies_by_their_bonds": {"Cl to 1 Nb and 1 Si": 6}}, "known_errors": ["Against 9 binding energies of H, O and small molecules on Ru, Rh and Ir, derived from measurements, the mean absolute error was 0.33 eV (29% of the mean size) in rev-vdW-DF2, 0.49 (43%) in r²SCAN+rVV10, 0.33 (29%) in optB88-vdW and 0.29 (25%) in RPBE. In rev-vdW-DF2, all of them were too strong. RPBE's error is mostly that of NH₃ and two alkanes, which it binds too weakly or not at all. In rev-vdW-DF2, 7 differences between them of over 0.2 eV (0.61 on average) were 25% off, and 100% had the right sign. So rev-vdW-DF2 missed our pass mark (0.2 eV and 25%, with differences under 50% off and 85% right in sign). Trends between faces are barely tested. No measured case had a halogen, a precursor or a large ligand, or was on Mo or a compound.", "That check is of clean faces. Among spectators only two values were checked, water's binding among O on Ru and CO's barrier to burning among O on Rh (with 0.44 of a layer, against the measured 0.5), and the mean absolute error was 0.18 eV (20% of the mean size) in rev-vdW-DF2, 0.33 (37%) in r²SCAN+rVV10, 0.18 (21%) in optB88-vdW and 0.27 (30%) in RPBE. These are too few for a pass.", "A lower arrangement may exist. A fragment that is no step's reactant has seldom had such a start.", "Of 161 random states and tops on covered faces, a search twice as long from another seed found one lower by over 0.1 eV for 29 (18%), by 1.12 eV at most, and only a higher one for 25. It found one for 1 of the 2 that had none.", "In 14 random cases with no spin in the narrower cells, VASP's r²SCAN+rVV10 gave the saddles' heights over their two ends within 0.008 eV of this program's on average (1.0% of their mean size), and 0.04 eV at worst."], "search": "The learned potential PET-MAD relaxed 62 starts, and then 32 changes to the lowest. Another learned potential relaxed the lowest again. DFT relaxed 4 of the proposed structures.", "reaction": "NH3(g) → N* + 1.5 H2(g)", "its_energy_eV": {"covered": {"rev-vdW-DF2": -0.5, "r²SCAN+rVV10": -0.49, "optB88-vdW": -0.62, "RPBE": -0.1, "range": "0.52 eV, 122% of their mean size (0.13 eV without RPBE)", "signs": "agree"}, "clean": {"rev-vdW-DF2": -0.4, "r²SCAN+rVV10": -0.27, "optB88-vdW": -0.53, "RPBE": 0.06}}, "rise_from_the_clean_face_eV": {"rev-vdW-DF2": -0.1, "r²SCAN+rVV10": -0.22, "optB88-vdW": -0.09, "RPBE": -0.16, "range": "0.13 eV, 91% of their mean size (0.13 eV without RPBE)", "signs": "agree"}, "in_rev-vdW-DF2": {"bonded": "N to 1 Nb and 2 Si", "bonded_on_the_clean_face": "N to 2 Nb and 1 Si", "bonds_to_the_slab_Å": {"N1–Si(s)": [1.73, 1.74], "N1–Nb(s)": [2.23]}, "bader_charge_e": -2.01, "work_function_eV": {"the_layer_alone": 4.69, "with_it": 4.68}, "wavenumbers_cm-1": "349 508 746", "to_the_nearest_spectators_Å": ["N1–Cl(l) 3.34", "N1–Cl(l) 4.87", "N1–Cl(l) 5.21"], "structure_Å": "N1 0.00 0.00 0.23; Nb(s) -0.15 -1.34 -1.54; Si(s) 0.80 1.29 -0.60; Si(s) -1.74 -0.03 0.17; Cl(l) 2.95 -1.21 1.21; Cl(l) -0.27 -4.76 1.22; Cl(l) -4.85 1.29 1.62"}, "notes_on_the_results": {"doubts": ["N* on the clean face moves an atom of the slab by 0.78 Å, so it doesn't simply lie on the face as that was cut."]}, "run_times": ["a search for a fragment's layers with the learned potential PET-MAD (107 atoms): 3,596 s on 16 vCPUs (AMD EPYC).", "anneals by molecular dynamics, and relaxations with a learned potential, and not DFT (93 atoms): 113 s on one shared H100.", "relaxations with a learned potential, and not DFT, 2 runs (93 to 94 atoms): 1 to 2 s each on one shared H100.", "rev-vdW-DF2 relaxation of a slab in our DFT code, 9 runs (93 to 94 atoms): 54 to 112 s each on 16 vCPUs (AMD EPYC).", "rev-vdW-DF2 single point on a slab in our DFT code, with a search for lower electronic states, 3 runs (93 to 94 atoms): 20 to 257 s each on 16 vCPUs (AMD EPYC).", "a search for a fragment's poses with the learned potential PET-MAD (88 atoms): 83 s on 16 vCPUs (Intel Xeon).", "a search for a fragment's poses among spectators with the learned potential PET-MAD (94 atoms): 267 s on 16 vCPUs (AMD EPYC).", "r²SCAN+rVV10 single point on a slab in our DFT code, with a search for lower electronic states, 2 runs (93 to 94 atoms): 144 to 239 s each on 16 vCPUs (AMD EPYC).", "optB88-vdW single point on a slab in our DFT code, with a search for lower electronic states, 2 runs (93 to 94 atoms): 69 to 76 s each on 16 vCPUs (AMD EPYC, Intel Xeon).", "RPBE single point on a slab in our DFT code, with a search for lower electronic states, 2 runs (93 to 94 atoms): 43 to 70 s each on 16 vCPUs (AMD EPYC, Intel Xeon).", "rev-vdW-DF2 force constants of an adsorbate by finite differences in our DFT code (94 atoms): 205 s on 16 vCPUs (Intel Xeon)."]}